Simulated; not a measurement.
{"material": "amorphous SiO₂/largely crystalline HfO₂ with an oxide layer of 50% Eu and 50% Rb", "family": "dipole layers between amorphous silica and largely crystalline hafnia", "design": {"dopant": "Eu", "codopant": "Rb", "share": 50}, "added_cations_1e14_per_cm2": {"Eu": 3.63, "Rb": 3.63}, "method": "Learned potentials made this structure. NEP89 quenched the two films, and PET-MAD relaxed them, and then, with every mass set to 25 u, melted the middle of the stack at 5000 K, held it at 3200 K for 4.5 ps, cooled it to 1400 K in 9 ps and then to 100 K, and relaxed it. r²SCAN in VASP at 420 eV (PAW, Γ point, dipole correction) then relaxed it for up to 12 steps, towards 0.12 eV/Å. Atoms tagged 0 stayed where the potentials put them, and those tagged 2 moved as one body. A threshold shift is the vacuum step of a blank, which is the same stack with a layer of HfO₂, less this stack's. The learned potential is poor for open 4f shells, so it melted Y in place of Eu, and only the DFT relaxation tells the two apart. There Eu is trivalent, with its 4f electrons held in the core, so their levels are left out of the gap. Our DFT code has no PAW file of Eu, Gd or Yb with 4f in the core, so VASP calculated these cells. The undoped ones are our DFT code's.", "check_against_measurements": "This method missed its check: for six elements, differences between mean shifts were 0.32 V off, where 0.25 was allowed and predicting no change gives 0.44. That supports a large change's direction, and not its size. The other quantities are unchecked. No measured shift was compared for Eu. No measured shift was compared for Rb.", "limits": "There is no silicon channel, gate metal or fixed charge, and the layer was put at the interface by hand. The potentials have no explicit long-range electrostatics. PET-MAD's energies favour large dipoles more than r²SCAN's do, so it probably exaggerates differences between layers. The slab's free faces can set its gap. The melt's height is fixed by an assumed volume for each oxide, which the added thickness mostly repeats.", "note": "This is one small glass. Its step scatters from glass to glass by 0.6 to 1.2 V, depending on the layer, so only the mean of many is a prediction. A state's shares are of its weight inside VASP's PAW spheres, and another division would give other shares.", "zero_of_the_shifts": "The blank only adds HfO₂ to HfO₂, which should shift nothing, yet its vacuum step lies 0.26 ± 0.05 V from that of the stack with no layer, for an unknown cause. So the zero of these shifts is unsure by about that much, and those from the blank were mostly more negative than the measured ones.", "threshold_shift_of_all_cells_V": {"mean": -1.35, "standard_error": 0.097, "cells": 124, "mean_from_the_stack_with_no_layer": -1.085}, "r2SCAN": {"vacuum_step_hafnia_less_silica_eV": -1.52, "slab_gap_eV": 3.631, "highest_filled_state_shares": {"O": 0.97, "Si": 0.01, "Hf": 0.0, "Rb": 0.01, "Eu": 0.0}, "lowest_empty_state_shares": {"O": 0.14, "Si": 0.0, "Hf": 0.86, "Rb": 0.0, "Eu": 0.0}, "threshold_shift_V": 0.124, "largest_force_left_eV_per_angstrom": 0.128, "dopants": {"Eu": {"effective_coordination_number": 5.04, "oxygen_bond_angstrom": 2.286, "share_of_its_oxygens_on_Si": 0.24, "share_of_its_oxygens_on_Hf": 0.71}, "Rb": {"effective_coordination_number": 5.47, "oxygen_bond_angstrom": 2.898, "share_of_its_oxygens_on_Si": 0.68, "share_of_its_oxygens_on_Hf": 0.32}}, "Si_O_Si_bridges": 45, "oxygens_on_one_Si": 7, "O_O_bonds": 0}, "structure_from_the_learned_potentials": {"cell_angstrom": [10.5, 10.5, 29.0], "elements": "O O Si O Si O O O O O Si Si O O O O O O O Si O O Si O O O O O Si O O O O Si O Si O Si O O Si O O O Si O O O Si O Si Si Si Si Si O O O O O O O O O Si Si Si Si O Si O Si O O O Hf O O O O O O O Hf Hf O O O O O Hf Hf O O O O O O Hf Hf O O Hf O Hf O O Hf Hf O Hf Hf O O Hf O Hf O O Hf O O O O O O Hf O Hf O O Hf O O O Hf O Hf Hf O O Hf Hf O Rb Eu O O Rb O O O Eu O Rb Eu Eu Rb O O", "tags": "1110110010000111110001001100101010111010100110110100000000110000011111112122121211122221112122111121111112211221122212222121222211221112112221121111111111111111", "positions_angstrom": [[1.993, 3.673, 11.824], [10.119, 4.184, 9.058], [1.22, 0.658, 9.142], [2.556, 7.418, 8.553], [3.202, 2.108, 14.446], [10.424, 1.593, 15.852], [2.048, 0.667, 7.726], [3.734, 3.728, 5.793], [1.37, 9.633, 9.665], [0.396, 8.59, 7.509], [4.088, 7.032, 8.203], [5.14, 9.681, 6.674], [4.251, 5.845, 7.116], [0.336, 2.025, 13.082], [7.812, 6.97, 14.171], [9.788, 3.899, 14.794], [0.225, 7.333, 9.806], [1.121, 6.172, 11.734], [7.866, 5.01, 7.404], [4.957, 4.532, 6.477], [5.914, 10.472, 7.875], [8.073, 0.079, 9.354], [1.022, 4.642, 8.366], [4.654, 8.32, 7.413], [7.586, 8.891, 12.398], [6.43, 8.827, 10.028], [7.579, 8.41, 7.704], [7.849, 2.363, 8.143], [0.29, 2.648, 14.662], [9.134, 9.117, 5.632], [1.908, 3.018, 14.893], [1.551, 3.405, 7.455], [7.449, 4.308, 9.761], [1.189, 8.236, 8.857], [9.169, 9.209, 14.564], [10.04, 6.671, 11.197], [3.716, 8.294, 11.327], [7.139, 3.821, 8.223], [3.707, 5.584, 11.573], [9.204, 5.132, 5.261], [2.191, 5.136, 11.171], [6.347, 9.361, 5.598], [3.873, 10.435, 6.001], [2.084, 4.955, 9.532], [8.617, 8.163, 13.447], [7.524, 7.031, 5.517], [5.985, 6.925, 11.756], [10.267, 1.164, 8.658], [2.306, 0.413, 6.143], [1.574, 1.455, 10.555], [7.704, 5.474, 5.855], [7.001, 9.549, 8.699], [0.225, 5.644, 5.648], [2.143, 3.384, 5.913], [7.676, 8.526, 6.079], [5.615, 3.677, 7.694], [6.231, 4.824, 5.449], [2.024, 1.841, 5.409], [4.865, 6.597, 9.511], [8.942, 2.421, 10.538], [0.423, 7.21, 5.192], [0.58, 5.734, 7.242], [1.295, 9.807, 5.477], [1.266, 4.502, 5.084], [0.193, 8.676, 5.917], [4.472, 6.964, 11.07], [9.018, 4.051, 10.238], [8.784, 1.508, 9.174], [9.437, 5.056, 11.401], [7.162, 7.89, 11.147], [2.833, 1.446, 12.952], [1.613, 2.139, 12.049], [9.173, 6.835, 22.082], [2.568, 0.086, 18.135], [7.424, 9.588, 23.855], [5.676, 8.299, 23.476], [8.449, 7.14, 10.622], [2.178, 4.315, 21.892], [3.841, 5.47, 20.159], [3.927, 1.905, 23.914], [10.409, 6.945, 16.466], [5.769, 5.887, 18.456], [6.537, 5.103, 15.617], [9.18, 3.056, 23.48], [0.425, 0.471, 22.381], [5.681, 4.307, 21.895], [0.429, 1.905, 23.909], [3.916, 0.304, 20.284], [4.487, 8.864, 14.826], [4.682, 8.487, 17.547], [9.174, 8.3, 23.474], [9.03, 9.589, 19.746], [3.921, 9.589, 23.85], [7.425, 7.147, 23.902], [4.038, 8.256, 19.975], [0.2, 2.867, 19.446], [3.999, 2.966, 20.162], [0.45, 10.415, 20.122], [7.425, 5.716, 22.375], [4.031, 1.656, 18.636], [7.444, 0.233, 20.263], [0.449, 5.384, 20.208], [5.622, 9.595, 19.657], [9.116, 5.199, 18.115], [2.346, 9.43, 19.811], [3.922, 7.149, 23.901], [3.925, 4.344, 23.847], [2.191, 4.023, 19.73], [10.086, 8.904, 16.265], [0.421, 9.59, 23.846], [3.924, 5.718, 22.375], [7.663, 6.734, 18.644], [7.503, 5.472, 20.308], [7.429, 1.903, 23.916], [3.926, 0.471, 22.387], [0.427, 4.346, 23.843], [3.803, 6.775, 18.445], [5.679, 9.558, 21.897], [2.176, 6.838, 22.077], [5.68, 3.053, 23.482], [2.178, 1.585, 22.093], [1.46, 9.279, 15.895], [5.675, 6.832, 22.085], [7.204, 8.372, 19.604], [2.173, 9.561, 21.892], [9.178, 4.31, 21.892], [2.178, 3.057, 23.478], [5.678, 1.582, 22.1], [3.412, 9.588, 16.257], [5.22, 3.187, 17.931], [9.176, 1.586, 22.096], [7.427, 0.468, 22.388], [9.578, 7.693, 19.184], [7.749, 7.495, 16.825], [9.519, 10.147, 17.799], [2.174, 8.301, 23.471], [1.865, 7.885, 18.598], [5.716, 4.188, 19.72], [0.424, 5.72, 22.37], [7.43, 4.344, 23.85], [9.169, 9.561, 21.895], [9.092, 3.988, 19.835], [0.45, 6.42, 18.376], [0.426, 7.15, 23.897], [7.478, 1.662, 16.781], [5.819, 7.367, 15.703], [2.179, 5.351, 18.201], [5.51, 0.389, 18.163], [6.395, 4.354, 12.614], [7.419, 3.051, 19.514], [3.487, 0.976, 15.588], [4.504, 3.035, 14.374], [4.669, 4.284, 16.158], [9.882, 7.584, 12.608], [5.11, 10.326, 12.353], [0.696, 1.355, 17.876], [8.696, 5.558, 15.623], [1.727, 8.948, 12.844], [2.403, 2.728, 18.11], [3.996, 6.276, 16.434]]}, "structure_after_r2SCAN": {"cell_angstrom": [10.5, 10.5, 29.0], "elements": "O O Si O Si O O O O O Si Si O O O O O O O Si O O Si O O O O O Si O O O O Si O Si O Si O O Si O O O Si O O O Si O Si Si Si Si Si O O O O O O O O O Si Si Si Si O Si O Si O O O Hf O O O O O O O Hf Hf O O O O O Hf Hf O O O O O O Hf Hf O O Hf O Hf O O Hf Hf O Hf Hf O O Hf O Hf O O Hf O O O O O O Hf O Hf O O Hf O O O Hf O Hf Hf O O Hf Hf O Rb Eu O O Rb O O O Eu O Rb Eu Eu Rb O O", "tags": "1110110010000111110001001100101010111010100110110100000000110000011111112122121211122221112122111121111112211221122212222121222211221112112221121111111111111111", "positions_angstrom": [[2.138, 3.635, 11.796], [10.132, 4.18, 9.079], [1.221, 0.643, 9.109], [2.556, 7.418, 8.553], [3.387, 1.923, 14.286], [10.617, 1.401, 15.623], [2.048, 0.667, 7.726], [3.734, 3.728, 5.793], [1.335, 9.629, 9.672], [0.396, 8.59, 7.509], [4.088, 7.032, 8.203], [5.14, 9.681, 6.674], [4.251, 5.845, 7.116], [0.521, 1.821, 12.893], [8.021, 6.936, 13.963], [9.978, 3.677, 14.518], [0.247, 7.271, 9.756], [1.129, 6.089, 11.708], [7.866, 5.01, 7.404], [4.957, 4.532, 6.477], [5.914, 10.472, 7.875], [8.057, 0.084, 9.368], [1.022, 4.642, 8.366], [4.654, 8.32, 7.413], [7.687, 8.936, 12.347], [6.438, 8.817, 10.023], [7.579, 8.41, 7.704], [7.849, 2.363, 8.143], [0.483, 2.44, 14.449], [9.134, 9.117, 5.632], [2.09, 2.835, 14.719], [1.551, 3.405, 7.455], [7.452, 4.302, 9.76], [1.189, 8.236, 8.857], [9.35, 9.166, 14.514], [10.078, 6.653, 11.15], [3.729, 8.335, 11.277], [7.139, 3.821, 8.223], [3.737, 5.623, 11.572], [9.204, 5.132, 5.261], [2.245, 5.112, 11.147], [6.347, 9.361, 5.598], [3.873, 10.435, 6.001], [2.12, 4.938, 9.51], [8.778, 8.21, 13.334], [7.524, 7.031, 5.517], [5.999, 6.974, 11.776], [10.257, 1.152, 8.666], [2.306, 0.413, 6.143], [1.722, 1.502, 10.402], [7.704, 5.474, 5.855], [7.001, 9.549, 8.699], [0.225, 5.644, 5.648], [2.143, 3.384, 5.913], [7.676, 8.526, 6.079], [5.615, 3.677, 7.694], [6.231, 4.824, 5.449], [2.024, 1.841, 5.409], [4.883, 6.606, 9.508], [8.934, 2.415, 10.55], [0.423, 7.21, 5.192], [0.58, 5.734, 7.242], [1.295, 9.807, 5.477], [1.266, 4.502, 5.084], [0.193, 8.676, 5.917], [4.494, 7.002, 11.062], [9.024, 4.045, 10.249], [8.779, 1.505, 9.181], [9.424, 5.056, 11.416], [7.197, 7.897, 11.139], [3.032, 1.357, 12.756], [1.8, 2.08, 11.91], [9.632, 6.615, 21.803], [3.068, -0.107, 17.933], [7.882, 9.368, 23.577], [6.135, 8.079, 23.197], [8.464, 7.122, 10.606], [2.636, 4.095, 21.614], [4.304, 5.278, 19.902], [4.386, 1.685, 23.636], [10.819, 6.707, 16.18], [6.209, 5.742, 18.179], [6.784, 5.0, 15.369], [9.638, 2.836, 23.201], [0.884, 0.251, 22.103], [6.14, 4.087, 21.617], [0.888, 1.685, 23.63], [4.376, 0.103, 20.036], [4.613, 8.713, 14.606], [5.063, 8.392, 17.335], [9.633, 8.08, 23.196], [9.447, 9.397, 19.504], [4.379, 9.369, 23.571], [7.883, 6.927, 23.624], [4.493, 8.071, 19.751], [0.671, 2.702, 19.177], [4.447, 2.784, 19.928], [0.908, 10.182, 19.842], [7.884, 5.496, 22.097], [4.499, 1.474, 18.421], [7.876, 0.026, 20.025], [0.878, 5.218, 19.92], [6.08, 9.412, 19.395], [9.534, 5.035, 17.854], [2.805, 9.228, 19.57], [4.381, 6.929, 23.623], [4.384, 4.124, 23.569], [2.621, 3.811, 19.457], [10.144, 8.632, 16.239], [0.879, 9.37, 23.568], [4.382, 5.498, 22.097], [8.097, 6.545, 18.385], [7.967, 5.312, 20.037], [7.888, 1.683, 23.638], [4.384, 0.251, 22.109], [0.886, 4.126, 23.565], [4.232, 6.629, 18.256], [6.138, 9.338, 21.619], [2.634, 6.618, 21.799], [6.138, 2.833, 23.204], [2.637, 1.365, 21.815], [1.554, 9.178, 15.977], [6.134, 6.611, 21.807], [7.664, 8.172, 19.357], [2.631, 9.341, 21.613], [9.636, 4.09, 21.614], [2.637, 2.837, 23.199], [6.137, 1.362, 21.822], [3.573, 9.344, 16.092], [5.654, 3.038, 17.714], [9.634, 1.366, 21.817], [7.885, 0.248, 22.11], [10.047, 7.583, 18.719], [8.233, 7.448, 16.602], [9.744, 10.072, 17.626], [2.633, 8.081, 23.193], [2.322, 7.668, 18.388], [6.162, 4.016, 19.454], [0.883, 5.5, 22.092], [7.888, 4.124, 23.572], [9.628, 9.341, 21.617], [9.56, 3.821, 19.558], [0.907, 6.211, 18.043], [0.884, 6.93, 23.619], [7.88, 1.583, 16.491], [6.121, 7.309, 15.45], [2.642, 5.143, 17.944], [6.008, 0.265, 17.972], [6.353, 4.28, 12.416], [7.873, 2.907, 19.269], [3.584, 0.723, 15.371], [4.707, 2.824, 14.235], [4.883, 4.165, 15.995], [10.03, 7.689, 12.461], [5.255, 10.339, 12.224], [1.13, 1.09, 17.552], [9.005, 5.409, 15.301], [1.815, 9.031, 12.872], [2.882, 2.536, 17.85], [4.286, 6.246, 16.236]]}, "run_times": ["melt and quench of 2 cells with the learned potential PET-MAD, 64 runs (160 atoms): 1,997 to 6,272 s each on 4 vCPUs (AMD EPYC, Intel Xeon).", "r²SCAN relaxation in VASP, 124 runs (160 atoms): 859 to 5,820 s each on 16 vCPUs (AMD EPYC, Intel Xeon).", "HSE06 single point in VASP, 4 runs (160 atoms): 1,174 to 1,704 s each on 16 vCPUs (AMD EPYC).", "r²SCAN relaxation in VASP, with no result as it passed its time limit: 24,004 s on 16 vCPUs (AMD EPYC)."]}